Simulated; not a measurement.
{"material": "amorphous SiO₂/largely crystalline HfO₂ with an oxide layer of 75% Pr and 25% Sc", "family": "dipole layers between amorphous silica and largely crystalline hafnia", "design": {"dopant": "Pr", "codopant": "Sc", "share": 25}, "added_cations_1e14_per_cm2": {"Pr": 5.44, "Sc": 1.81}, "method": "Learned potentials made this structure. NEP89 quenched the two films, and PET-MAD relaxed them, and then, with every mass set to 25 u, melted the middle of the stack at 5000 K, held it at 3200 K for 4.5 ps, cooled it to 1400 K in 9 ps and then to 100 K, and relaxed it. r²SCAN in our DFT code at 500 eV (PAW, Γ point, dipole correction) then relaxed it for up to 12 steps, towards 0.12 eV/Å. Atoms tagged 0 stayed where the potentials put them, and those tagged 2 moved as one body. The undoped stacks' and crystalline oxides' values were calculated beforehand in our DFT code, with the same PAW files. A threshold shift is the vacuum step of a blank, which is the same stack with a layer of HfO₂, less this stack's. The learned potential is poor for open 4f shells, so it melted La in place of Pr, and only the DFT relaxation tells the two apart. There Pr is trivalent, with its 4f electrons held in the core, so their levels are left out of the gap.", "check_against_measurements": "This method missed its check: for six elements, differences between mean shifts were 0.32 V off, where 0.25 was allowed and predicting no change gives 0.44. That supports a large change's direction, and not its size. The other quantities are unchecked. No measured shift was compared for Pr. Measured with Sc alone, in other stacks: −0.05 V for a whole film of its oxide, with fixed charge taken out (Adachi et al., ECS Transactions 11(4), 157, 2007).", "limits": "There is no silicon channel, gate metal or fixed charge, and the layer was put at the interface by hand. The potentials have no explicit long-range electrostatics. PET-MAD's energies favour large dipoles more than r²SCAN's do, so it probably exaggerates differences between layers. The slab's free faces can set its gap. The melt's height is fixed by an assumed volume for each oxide, which the added thickness mostly repeats.", "note": "This is one small glass. Its step scatters from glass to glass by 0.6 to 1.2 V, depending on the layer, so only the mean of many is a prediction. A state's shares are as our DFT code divides it among the atoms, and another division would give other shares.", "caution": "Some of these results are doubtful; see the notes after them.", "zero_of_the_shifts": "The blank only adds HfO₂ to HfO₂, which should shift nothing, yet its vacuum step lies 0.26 ± 0.05 V from that of the stack with no layer, for an unknown cause. So the zero of these shifts is unsure by about that much, and those from the blank were mostly more negative than the measured ones.", "threshold_shift_of_all_cells_V": {"mean": -0.651, "standard_error": 0.072, "cells": 128, "mean_from_the_stack_with_no_layer": -0.387}, "r2SCAN": {"vacuum_step_hafnia_less_silica_eV": 0.114, "slab_gap_eV": 3.897, "highest_filled_state_shares": {"O": 0.94, "Si": 0.01, "Hf": 0.03, "Pr": 0.02, "Sc": 0.0}, "lowest_empty_state_shares": {"O": 0.59, "Si": 0.08, "Hf": 0.03, "Pr": 0.28, "Sc": 0.01}, "threshold_shift_V": -1.03, "largest_force_left_eV_per_angstrom": 0.108, "dopants": {"Pr": {"effective_coordination_number": 5.02, "oxygen_bond_angstrom": 2.373, "share_of_its_oxygens_on_Si": 0.67, "share_of_its_oxygens_on_Hf": 0.33}, "Sc": {"effective_coordination_number": 4.92, "oxygen_bond_angstrom": 2.068, "share_of_its_oxygens_on_Si": 0.73, "share_of_its_oxygens_on_Hf": 0.27}}, "Si_O_Si_bridges": 40, "oxygens_on_one_Si": 16, "O_O_bonds": 0}, "structure_from_the_learned_potentials": {"cell_angstrom": [10.5, 10.5, 30.0], "elements": "O O O O O O O O O O Si O O Si O Si O Si Si Si O O Si O Si Si O O O O O O O O O Si Si Si Si O O O O Si Si Si Si O O O O O O Si O Si Si Si O Si Si O O O Si O O O O O O O O O Hf O O Hf O O O O Hf Hf O Hf Hf O O O O O O O Hf Hf Hf O O O Hf O O O O Hf O O O O O Hf Hf O O O O Hf O O O Hf Hf O O Hf Hf O O O Hf O Hf O O Hf Hf O Hf O Hf O O O O O O Pr O Sc Pr O O Pr O Pr O Pr O O Pr O Sc O", "tags": "11111101011001100110110011000111111010000000110010101101010001010100000021221212222211112112111112211221111222121222221121212211222221111121221111111111111111111111", "positions_angstrom": [[9.412, 3.362, 16.3], [5.596, 8.009, 11.043], [9.343, 9.771, 11.173], [1.154, 0.498, 10.555], [3.505, 1.754, 13.972], [2.639, 6.32, 17.127], [4.453, 9.65, 7.178], [0.474, 6.298, 14.569], [8.537, 1.467, 6.729], [9.929, 5.333, 11.653], [9.651, 7.21, 14.661], [7.376, 3.233, 5.416], [0.946, 4.693, 7.418], [3.823, 2.75, 12.712], [5.78, 0.101, 10.993], [6.876, 3.673, 9.34], [5.668, 2.308, 6.941], [5.712, 9.319, 12.009], [1.592, 2.084, 10.726], [7.638, 4.477, 6.457], [7.602, 4.707, 10.443], [6.97, 2.131, 9.846], [7.037, 1.801, 6.201], [3.736, 7.984, 9.237], [0.223, 2.464, 13.385], [10.313, 10.252, 9.97], [4.227, 7.091, 6.83], [0.634, 2.072, 7.01], [2.06, 8.692, 7.311], [8.386, 7.251, 10.961], [2.564, 6.689, 12.83], [4.241, 5.855, 10.871], [7.237, 9.081, 12.615], [0.561, 2.777, 11.788], [8.31, 6.278, 14.766], [10.15, 5.696, 7.442], [0.376, 9.15, 16.906], [1.544, 3.213, 7.747], [5.978, 0.838, 9.588], [6.539, 0.26, 5.824], [0.088, 8.867, 9.144], [5.784, 6.479, 8.807], [7.687, 3.846, 7.955], [4.573, 2.698, 8.067], [3.829, 5.774, 12.454], [4.842, 7.074, 9.997], [0.469, 8.68, 7.562], [9.09, 5.178, 6.316], [5.135, 5.923, 13.403], [5.279, 3.87, 8.982], [0.629, 0.968, 13.734], [10.352, 9.984, 6.786], [3.081, 2.064, 11.396], [8.636, 8.534, 11.985], [9.738, 0.863, 8.916], [8.491, 2.637, 15.193], [5.798, 6.813, 7.199], [8.962, 5.788, 10.46], [4.536, 1.378, 9.023], [9.944, 0.983, 7.316], [3.575, 8.362, 7.648], [3.114, 4.278, 12.659], [6.461, 5.6, 6.37], [9.103, 2.819, 13.646], [6.073, 9.755, 7.041], [4.568, 9.469, 13.105], [9.519, 5.755, 8.935], [6.605, 8.215, 6.889], [3.15, 3.108, 7.406], [6.627, 10.364, 8.457], [1.504, 2.949, 9.335], [10.481, 7.232, 7.044], [4.573, 1.377, 22.766], [4.624, 5.228, 18.94], [1.071, 8.098, 24.156], [1.068, 9.352, 22.573], [0.534, 8.283, 18.324], [6.32, 5.513, 23.056], [4.658, 7.748, 18.79], [1.073, 6.626, 22.768], [6.319, 4.138, 24.526], [8.067, 9.354, 22.573], [9.82, 5.515, 23.056], [4.572, 2.846, 24.158], [2.657, 8.033, 20.359], [1.12, 3.95, 20.413], [9.69, 1.145, 19.096], [1.697, 9.45, 16.027], [8.07, 6.629, 22.766], [9.867, 5.929, 17.162], [9.912, 10.47, 17.24], [1.074, 4.1, 22.576], [6.356, 5.253, 20.872], [6.294, 10.483, 20.887], [3.001, 6.461, 19.091], [1.018, 9.229, 20.408], [2.841, 1.39, 19.391], [2.822, 1.699, 24.584], [2.82, 4.14, 24.534], [1.132, 0.286, 19.109], [8.108, 3.794, 20.417], [9.816, 1.7, 24.583], [2.822, 6.95, 24.584], [9.947, 2.716, 20.443], [7.952, 10.393, 18.934], [6.327, 6.512, 19.166], [4.532, 2.529, 18.849], [6.32, 9.39, 24.531], [8.071, 1.382, 22.757], [4.571, 6.628, 22.764], [2.793, 10.49, 20.986], [9.818, 0.264, 23.057], [4.616, 3.882, 20.464], [6.319, 6.947, 24.583], [9.82, 6.95, 24.582], [4.576, 9.353, 22.571], [4.568, 4.101, 22.575], [2.82, 0.264, 23.056], [9.873, 7.989, 20.636], [2.829, 2.736, 20.84], [1.07, 1.376, 22.773], [4.533, 9.106, 20.427], [4.572, 8.098, 24.156], [8.041, 7.742, 18.822], [2.821, 9.391, 24.525], [8.07, 2.848, 24.152], [6.209, 1.26, 19.197], [6.322, 2.735, 20.687], [8.07, 4.106, 22.57], [6.325, 1.697, 24.58], [8.07, 8.098, 24.157], [9.819, 4.141, 24.527], [6.323, 0.261, 23.055], [2.893, 5.262, 20.88], [7.171, 3.7, 15.198], [9.759, 6.535, 19.124], [8.029, 9.046, 20.474], [6.3, 7.963, 20.683], [1.07, 2.85, 24.16], [4.416, 0.034, 19.067], [2.821, 5.512, 23.06], [9.815, 9.391, 24.528], [9.776, 5.236, 20.858], [8.067, 5.148, 18.878], [1.1, 5.511, 19.082], [7.933, 1.159, 15.322], [3.976, 4.17, 15.919], [1.174, 4.495, 16.635], [9.568, 8.088, 13.239], [8.152, 5.158, 16.659], [5.173, 2.349, 15.674], [6.466, 6.239, 17.058], [8.02, 2.382, 18.854], [2.37, 10.073, 13.919], [9.719, 0.028, 20.829], [7.705, 9.825, 16.634], [1.458, 2.859, 18.615], [4.513, 6.283, 15.892], [5.41, 3.083, 12.779], [6.082, 0.836, 17.181], [7.099, 4.71, 13.049], [0.973, 3.66, 14.192], [1.042, 5.295, 12.957], [9.763, 8.36, 15.855]]}, "structure_after_r2SCAN": {"cell_angstrom": [10.5, 10.5, 30.0], "elements": "O O O O O O O O O O Si O O Si O Si O Si Si Si O O Si O Si Si O O O O O O O O O Si Si Si Si O O O O Si Si Si Si O O O O O O Si O Si Si Si O Si Si O O O Si O O O O O O O O O Hf O O Hf O O O O Hf Hf O Hf Hf O O O O O O O Hf Hf Hf O O O Hf O O O O Hf O O O O O Hf Hf O O O O Hf O O O Hf Hf O O Hf Hf O O O Hf O Hf O O Hf Hf O Hf O Hf O O O O O O Pr O Sc Pr O O Pr O Pr O Pr O O Pr O Sc O", "tags": "11111101011001100110110011000111111010000000110010101101010001010100000021221212222211112112111112211221111222121222221121212211222221111121221111111111111111111111", "positions_angstrom": [[9.237, 3.235, 16.065], [5.542, 7.974, 11.065], [9.223, 9.796, 11.098], [1.12, 0.44, 10.544], [3.332, 1.749, 13.885], [2.263, 6.473, 16.736], [4.453, 9.65, 7.178], [0.366, 6.216, 14.384], [8.537, 1.467, 6.729], [9.804, 5.341, 11.613], [9.529, 7.104, 14.432], [7.376, 3.233, 5.416], [0.946, 4.693, 7.418], [3.708, 2.716, 12.62], [5.77, 0.07, 10.972], [6.876, 3.673, 9.34], [5.668, 2.308, 6.941], [5.671, 9.303, 12.007], [1.511, 2.038, 10.682], [7.638, 4.477, 6.457], [7.545, 4.735, 10.412], [6.974, 2.131, 9.843], [7.037, 1.801, 6.201], [3.736, 7.984, 9.237], [0.014, 2.444, 13.197], [10.266, 10.237, 9.961], [4.227, 7.091, 6.83], [0.634, 2.072, 7.01], [2.06, 8.692, 7.311], [8.286, 7.292, 10.814], [2.495, 6.651, 12.696], [4.196, 5.801, 10.767], [7.196, 9.043, 12.6], [0.404, 2.766, 11.616], [8.179, 6.181, 14.397], [10.15, 5.696, 7.442], [0.119, 9.167, 16.537], [1.544, 3.213, 7.747], [5.978, 0.838, 9.588], [6.539, 0.26, 5.824], [0.088, 8.867, 9.144], [5.784, 6.479, 8.807], [7.687, 3.846, 7.955], [4.573, 2.698, 8.067], [3.743, 5.716, 12.334], [4.825, 7.058, 9.986], [0.469, 8.68, 7.562], [9.09, 5.178, 6.316], [5.026, 5.865, 13.302], [5.279, 3.87, 8.982], [0.393, 0.941, 13.516], [10.352, 9.984, 6.786], [2.988, 1.968, 11.344], [8.563, 8.526, 11.888], [9.738, 0.863, 8.916], [8.29, 2.55, 14.962], [5.798, 6.813, 7.199], [8.884, 5.824, 10.416], [4.536, 1.378, 9.023], [9.944, 0.983, 7.316], [3.575, 8.362, 7.648], [2.999, 4.231, 12.485], [6.461, 5.6, 6.37], [8.902, 2.844, 13.416], [6.073, 9.755, 7.041], [4.531, 9.46, 13.1], [9.519, 5.755, 8.935], [6.605, 8.215, 6.889], [3.15, 3.108, 7.406], [6.627, 10.364, 8.457], [1.504, 2.949, 9.335], [10.481, 7.232, 7.044], [4.257, 1.387, 22.277], [4.312, 5.267, 18.425], [0.755, 8.108, 23.667], [0.752, 9.362, 22.084], [0.262, 8.324, 17.956], [6.003, 5.523, 22.566], [4.364, 7.777, 18.308], [0.757, 6.636, 22.279], [6.003, 4.148, 24.037], [7.751, 9.364, 22.084], [9.504, 5.525, 22.567], [4.256, 2.856, 23.668], [2.356, 8.074, 19.914], [0.826, 3.959, 19.947], [9.367, 1.177, 18.589], [1.466, 9.469, 15.708], [7.754, 6.639, 22.276], [9.59, 5.951, 16.76], [9.634, 10.468, 16.802], [0.758, 4.11, 22.087], [6.031, 5.26, 20.382], [5.989, 10.485, 20.406], [2.682, 6.516, 18.665], [0.706, 9.28, 19.936], [2.548, 1.412, 18.914], [2.506, 1.709, 24.094], [2.504, 4.15, 24.045], [0.822, 0.353, 18.64], [7.786, 3.794, 19.953], [9.5, 1.71, 24.094], [2.506, 6.96, 24.094], [9.642, 2.748, 19.913], [7.654, 10.415, 18.464], [6.029, 6.544, 18.702], [4.258, 2.549, 18.284], [6.004, 9.4, 24.042], [7.755, 1.392, 22.268], [4.254, 6.638, 22.275], [2.475, 10.516, 20.5], [9.502, 0.274, 22.567], [4.315, 3.904, 19.958], [6.003, 6.957, 24.094], [9.504, 6.96, 24.093], [4.26, 9.363, 22.082], [4.252, 4.111, 22.086], [2.504, 0.274, 22.567], [9.562, 8.013, 20.203], [2.56, 2.748, 20.361], [0.753, 1.386, 22.284], [4.225, 9.118, 19.957], [4.256, 8.108, 23.666], [7.753, 7.775, 18.344], [2.505, 9.401, 24.036], [7.754, 2.858, 23.663], [5.911, 1.234, 18.733], [5.987, 2.738, 20.206], [7.754, 4.116, 22.081], [6.009, 1.707, 24.091], [7.754, 8.108, 23.668], [9.503, 4.151, 24.038], [6.007, 0.271, 22.566], [2.605, 5.273, 20.404], [6.975, 3.624, 15.016], [9.47, 6.556, 18.705], [7.736, 9.061, 20.005], [6.002, 7.976, 20.208], [0.754, 2.86, 23.671], [4.1, 0.049, 18.611], [2.505, 5.522, 22.571], [9.499, 9.401, 24.039], [9.462, 5.24, 20.398], [7.765, 5.174, 18.452], [0.803, 5.535, 18.664], [7.721, 1.081, 14.95], [3.48, 4.204, 15.613], [0.997, 4.482, 16.285], [9.575, 8.004, 13.02], [7.913, 5.105, 16.343], [4.911, 2.448, 15.516], [6.237, 6.266, 16.603], [7.673, 2.407, 18.372], [2.243, 10.145, 13.704], [9.406, 0.059, 20.334], [7.451, 9.736, 16.219], [1.229, 2.914, 18.15], [4.182, 6.294, 15.616], [5.282, 3.023, 12.708], [5.757, 0.716, 16.746], [7.013, 4.673, 12.909], [0.813, 3.605, 13.99], [0.966, 5.246, 12.793], [9.529, 8.315, 15.55]]}, "notes_on_the_results": {"known_limit": "Where our DFT code holds a lanthanide's 4f shell in the core, it uses pslibrary's PAW files with an added f projector. That projector was set by agreement with VASP, so a repeat in VASP isn't wholly independent. "}, "run_times": ["melt and quench of 2 cells with the learned potential PET-MAD, 64 runs (164 atoms): 2,229 to 6,141 s each on 4 vCPUs (AMD EPYC, Intel Xeon).", "r²SCAN relaxation in our DFT code, 128 runs (164 atoms): 141 to 1,591 s each on 16 vCPUs (AMD EPYC, Intel Xeon).", "HSE06 single point in our DFT code, 4 runs (164 atoms): 401 to 1,098 s each on 16 vCPUs (AMD EPYC, Intel Xeon)."]}